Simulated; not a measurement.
{"formula": "BaAlIrO6", "space_group": "P312", "property": "magnetic ground state among collinear orders", "method": {"name": "r²SCAN", "program": "The DFT code, and the DFT code for spin–orbit coupling, in r²SCAN's locally collinear form", "known_error": "On insulators without a U in our tests, it told rightly whether a magnet has a net moment or is an antiferromagnet in 124 of 135, missed measured ordered moments by 0.4 μB on average, and gave an order to 9 of 22 that really have none. Its competing phases and elements may have used any of our builds. Put on one zero, their energies agreed within 0.13 meV per atom in nine of ten, but about one magnetic run in fifty ended in another state."}, "notes": ["The moments are spins alone, and a site's is that within a sphere whose radius is about 0.4 of its atom's shortest bond. That holds only a third to three quarters of a 4d or 5d ion's spin.", "The values with spin–orbit coupling rest on a further run, with no atom moved and the spins started along c. All the others leave it out.", "The ground state's two gaps alone don't show whether spin–orbit coupling has inverted the bands.", "The magnetic orders were compared without spin–orbit coupling, which is strong on Ir, and can change which is lowest."], "caution": "Some of these results are doubtful; see the notes after them.", "values": {"magnetic_order": "antiferromagnetic", "kind_of_order_is_decided_in_this_method": true, "net_moment_μB_per_formula_unit": 0.0, "site_moments_μB": {"Ir": [0.68, -0.68], "O": [0.16, -0.16, 0.12, -0.12, 0.06, -0.06]}, "with_spin_orbit": {"sizes_of_spin_moments_μB": {"Ir": 0.61, "O": {"from": 0.07, "to": 0.16}}}, "without_it_on_the_same_k_points": {"sizes_of_spin_moments_μB": {"Ir": 0.69, "O": {"from": 0.06, "to": 0.16}}}, "list_of_orders_from_another_structure_or_filling": [{"order": "the ground state's order (spins opposed in 2/3 of the Ir–Ir pairs at 5.07 Å and all at 5.77 Å)", "energy_meV_per_magnetic_atom": -9.7}, {"order": "parallel spins", "energy_meV_per_magnetic_atom": 0}, {"order": "spins opposed in 2/3 of the Ir–Ir pairs at 5.07 Å and none at 5.77 Å", "energy_meV_per_magnetic_atom": 1.2}, {"order": "spins opposed in none of the Ir–Ir pairs at 5.07 Å and all at 5.77 Å", "energy_meV_per_magnetic_atom": 3.8}]}, "structure": {"cell": {"a": 5.081, "c": 5.749}, "sites": [["Ba", "1a", 0, 0, 0], ["Al", "1d", "1/3", "2/3", 0.5], ["Ir", "1f", "2/3", "1/3", 0.5], ["O", "6l", -0.0004, 0.3913, 0.6861]], "relaxed_in": "r²SCAN", "starting_structure": "a calculated one from the Alexandria database"}, "ground_state": {"method": "r²SCAN", "program": "The DFT code, and the DFT code for spin–orbit coupling, in r²SCAN's locally collinear form", "energy_above_hull_meV_per_atom": 80}, "notes_on_the_results": {"notes": ["By their coarse meshes of k-points, the list's energies can be several meV off.", "The runs in the list of orders had another structure, spin state or filling of the orbitals than the ground state, so their energies don't measure the coupling of its spins.", "In a separate calculation of its elastic constants at 0 K, a strain lowered the structure's energy, so it came out mechanically unstable. These values are for it undistorted.", "Spins are opposed in 2/3 of the Ir–Ir pairs at 5.08 Å and in all at 5.75 Å. The spins form alternating (101) layers, 3.5 Å apart.", "This is the lowest state found from seven collinear starts. The list's distances and energies, per Ir, are from rougher runs with fewer k-points, on the structure to which parallel spins first relaxed. With the two compared states relaxed and with the full k-points, this state lies 16.5 meV per Ir below parallel spins. The list leaves out the state without moments, which lies at +108.", "Parallel spins gain 22 meV per Ir on leaving the crystal's symmetry, under which the electrons share a degenerate level's orbitals equally. That comes from filling some of those orbitals rather than others, together with the distortion, and mostly from the filling if the atoms hardly move. The comparison of the orders allows for it.", "In its magnetic order, a distortion strains the crystal by up to 2.3% and shifts atoms by up to 0.05 Å, which is averaged out in the structure that is given. Before that averaging, Ir has 6 O (2 at 1.87, 2 at 1.89 and 2 at 1.93 Å).", "Without a U, the gap in r²SCAN of a compound with moments on an open d shell can be several times too narrow.", "The two runs' gaps are 0.19 eV with the coupling and 0.17 eV without it. The gap with the coupling is given as it stands, so its difference from the ground state's own gap includes the change of PAW data. The spins' common axis was held where it started, and another may be lower in energy.", "With spin–orbit coupling, Ir's spin density can point many ways within each atom, and r²SCAN has no unique form for that. The run with it takes the locally collinear form, which follows the spin's direction at each point. The gap and Ir's spin can depend strongly on that choice, and on the code. The projected form, which is the DFT code's default and takes only the spin along one axis, tends to give narrower gaps, and the multicollinear form wider ones. None is known to be the most accurate.", "The integral of the spin density's size, whatever its direction, is 1.84 μB per formula unit with the coupling and 1.99 without it."]}}